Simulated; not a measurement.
{"formula": "K2Mg(CO3)2·4H2O", "space_group": "P2_1/c", "property": "refractive index and optical absorption", "method": {"name": "r²SCAN+rVV10 by independent particles, moved to HSE06's gap, without excitons, local fields, phonons or spin–orbit coupling", "program": "dft", "known_error": "In our tests on 54 crystals with direct gaps over 1.2 eV, it missed the refractive index measured below the gap by 3% on average, while Abbe numbers were about a quarter too high, and absorption near the edge was often only half the measured."}, "notes": ["The onsets share the error of HSE06's gap. In our tests on 19 crystals other than halides to which it gave over 6 eV, HSE06 missed the measured gap, mostly an edge of absorption, by 0.65 eV on average, and was usually too narrow.", "The remaining notes are on the crystal's structure and ground state.", "The gap in r²SCAN+rVV10 is typically 20 to 30% too narrow, by our tests."], "values": {"refractive_index_at_long_wavelengths": 1.51, "electronic_permittivity": 2.29, "refractive_index_at_589_nm": 1.52, "refractive_index_at_589_nm_by_polarisation": {"perpendicular to the bc plane": 1.5, "along b": 1.52, "along c": 1.56}, "birefringence_at_long_wavelengths": 0.056, "birefringence_at_589_nm": 0.058, "abbe_number": 77, "onset_of_direct_absorption_at_1_per_μm_eV": 7.87, "onset_above_band_gap_eV": 1.08, "onset_of_direct_absorption_at_10_per_μm_eV": 8.65, "direct_absorption_at_589_nm_per_μm": 0, "efficiency_of_an_ideal_solar_cell_0.5_μm_thick_by_direct_absorption_percent": 0.0}, "measured": ["Measured: refractive index 1.485 (baylissite, at 589 nm)."], "structure": {"cell": {"a": 6.707, "b": 6.178, "c": 12.005, "beta": 113.11}, "sites": [["K", "4e", 0.2284, 0.1359, 0.318], ["Mg", "2a", 0, 0, 0], ["H", "4e", 0.1958, 0.6528, 0.3601], ["H", "4e", 0.2112, 0.7015, 0.9757], ["H", "4e", 0.3125, 0.1836, 0.5772], ["H", "4e", 0.4313, 0.0942, 0.1126], ["C", "4e", 0.2581, 0.6416, 0.174], ["O", "4e", 0.109, 0.7168, 0.4032], ["O", "4e", 0.1227, 0.7005, 0.6472], ["O", "4e", 0.2975, 0.1605, 0.0545], ["O", "4e", 0.3137, 0.5456, 0.2768], ["O", "4e", 0.3384, 0.5772, 0.0977]], "relaxed_in": "r²SCAN+rVV10", "starting_structure": "a calculated one from the Materials Project"}, "ground_state": {"method": "r²SCAN+rVV10", "program": "dft", "energy_above_hull_meV_per_atom": 0, "magnetic_order": "none"}, "notes_on_the_results": {"notes": ["Every transition is moved up by 1.35 eV, which makes the least direct gap 6.81 eV, as in HSE06. That is also its band gap, to within 0.02 eV.", "The transition across r²SCAN+rVV10's least direct gap, at Γ, is weak: its Kane energy 2|p|²/m is 0.03 eV, as a mean over polarisations. That is summed over the 2 transitions within about 0.03 eV of the lowest. The first transition at that point whose mean Kane energy is 1 eV or more lies 1.19 eV higher.", "Direct absorption that is under 1 per μm, but can still matter in a thick piece, begins at the least direct gap of 6.81 eV.", "Some polarisation reaches 1 per μm at 7.76 eV, and at 7.94 eV all of them do, a spread of 0.18 eV. The first polarisation lies along b and the last nearly perpendicular to the bc plane, 90° apart.", "Up to 14 eV, the mean ε₂, smoothed, has peaks of 5.2 at 9.2 eV, 0.96 at 10.2 eV and 1.5 at 13.0 eV."]}, "run_times": {"this_property": ["HSE06 single point with band energies (46 atoms, 12 k-points, bands at 6 k-points): 34 s on 16 vCPUs (AMD EPYC).", "r²SCAN+rVV10 single point with independent-particle optics, 2 runs (46 atoms, 36 k-points): 17 s (1 k-point for the optics, 75 empty bands) and 3.0 min (111 empty bands) on 16 vCPUs (AMD EPYC).", "Together these used 62 vCPU-minutes."]}}